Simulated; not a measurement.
{"series": "Au adatoms at steps of Hf", "what_changes": "the step", "about": "These values are gathered from the members' own records, and the series may have further members that aren't given here. A pair of members is compared in the methods that have both. The methods disagree on it if two put it in opposite orders, each by more than any stated margin, and it's otherwise too close to tell if one is within that margin. Signs are counted likewise. A percentage is null where the mean size is within the margin. Agreement between methods doesn't show that they're right.", "quantities": [{"quantity": "barrier for hopping along the step's foot, in eV", "methods_and_checks": ["Plane-wave PAW in the DFT code. Sites and paths were searched on a learned potential that was corrected to each member's first method, and were converged in every semilocal one, while any hybrid's values are single points. The steps lie only four to six rows apart, and wider terraces weren't tried. That, the slab's thinness and its k-mesh can each move a small value by a large part of itself. A barrier for hopping is the highest saddle on the lowest route that was found from the adatom's lowest site to a copy of it, less that site's energy. Against 5 measured barriers along steps, r²SCAN+rVV10's median error is 35% (0.27 eV), and against 10 measured Ehrlich–Schwoebel barriers it is 0.15 eV (120% of their mean size), with 0.68 eV the worst. PBEsol's are 39% and 136%, and RPBE's 30% and 98%. Always guessing the median measured value would err by 18% and 0.05 eV (44%), so both miss our marks. It was noticed afterwards that one measured descent probably counts from a trap at the step's brink. Counted so, r²SCAN+rVV10's median error falls to 0.10 eV (85%), which still misses. Real steps have kinks, at which descent can be easier."], "members": [{"member": "a B step (with a triangular microfacet) of Hf(0001)", "note": "Its own record lists a doubt.", "PBEsol": 0.303, "r²SCAN+rVV10": 0.399, "RPBE": 0.319}, {"member": "an A step (with a square microfacet) of Hf(0001)", "note": "Its own record lists a doubt.", "PBEsol": 0.471, "r²SCAN+rVV10": 0.486, "RPBE": 0.386}], "agreement": {"margin": 0.02, "all methods": {"on_each_member's_sign": {"agree": 2, "disagree": 0}, "on_each_pair's_order": {"agree": 1, "disagree": 0}}, "r²SCAN+rVV10 against PBEsol": {"on_each_member's_sign": {"agree": 2, "disagree": 0}, "on_each_pair's_order": {"agree": 1, "disagree": 0}, "mean_difference": 0.0555, "mean_absolute_difference_as_percent_of_the_mean_size": 14.3, "mean_absolute_difference_in_changes_between_members_as_percent_of_their_mean_size": 48.2}, "RPBE against PBEsol": {"on_each_member's_sign": {"agree": 2, "disagree": 0}, "on_each_pair's_order": {"agree": 1, "disagree": 0}, "mean_difference": -0.0345, "mean_absolute_difference_as_percent_of_the_mean_size": 13.0, "mean_absolute_difference_in_changes_between_members_as_percent_of_their_mean_size": 60.1}}}, {"quantity": "Ehrlich–Schwoebel barrier, by a hop, in eV", "methods_and_checks": ["Plane-wave PAW in the DFT code. Sites and paths were searched on a learned potential that was corrected to each member's first method, and were converged in every semilocal one, while any hybrid's values are single points. The steps lie only four to six rows apart, and wider terraces weren't tried. That, the slab's thinness and its k-mesh can each move a small value by a large part of itself. An Ehrlich–Schwoebel barrier is the descent's saddle less that of the terrace's hop. Against 5 measured barriers along steps, r²SCAN+rVV10's median error is 35% (0.27 eV), and against 10 measured Ehrlich–Schwoebel barriers it is 0.15 eV (120% of their mean size), with 0.68 eV the worst. PBEsol's are 39% and 136%, and RPBE's 30% and 98%. Always guessing the median measured value would err by 18% and 0.05 eV (44%), so both miss our marks. It was noticed afterwards that one measured descent probably counts from a trap at the step's brink. Counted so, r²SCAN+rVV10's median error falls to 0.10 eV (85%), which still misses. Real steps have kinks, at which descent can be easier."], "members": [{"member": "a B step (with a triangular microfacet) of Hf(0001)", "note": "Its own record lists a doubt.", "PBEsol": 0.598, "r²SCAN+rVV10": 0.501, "RPBE": 0.412}, {"member": "an A step (with a square microfacet) of Hf(0001)", "note": "Its own record lists a doubt.", "PBEsol": 0.491, "r²SCAN+rVV10": 0.396, "RPBE": 0.298}], "agreement": {"margin": 0.02, "all methods": {"on_each_member's_sign": {"agree": 2, "disagree": 0}, "on_each_pair's_order": {"agree": 1, "disagree": 0}}, "r²SCAN+rVV10 against PBEsol": {"on_each_member's_sign": {"agree": 2, "disagree": 0}, "on_each_pair's_order": {"agree": 1, "disagree": 0}, "mean_difference": -0.096, "mean_absolute_difference_as_percent_of_the_mean_size": 17.6, "mean_absolute_difference_in_changes_between_members_as_percent_of_their_mean_size": 1.9}, "RPBE against PBEsol": {"on_each_member's_sign": {"agree": 2, "disagree": 0}, "on_each_pair's_order": {"agree": 1, "disagree": 0}, "mean_difference": -0.19, "mean_absolute_difference_as_percent_of_the_mean_size": 34.8, "mean_absolute_difference_in_changes_between_members_as_percent_of_their_mean_size": 6.5}}}, {"quantity": "Ehrlich–Schwoebel barrier, by exchange, in eV", "methods_and_checks": ["Plane-wave PAW in the DFT code. Sites and paths were searched on a learned potential that was corrected to each member's first method, and were converged in every semilocal one, while any hybrid's values are single points. The steps lie only four to six rows apart, and wider terraces weren't tried. That, the slab's thinness and its k-mesh can each move a small value by a large part of itself. An Ehrlich–Schwoebel barrier is the descent's saddle less that of the terrace's hop. Against 5 measured barriers along steps, r²SCAN+rVV10's median error is 35% (0.27 eV), and against 10 measured Ehrlich–Schwoebel barriers it is 0.15 eV (120% of their mean size), with 0.68 eV the worst. PBEsol's are 39% and 136%, and RPBE's 30% and 98%. Always guessing the median measured value would err by 18% and 0.05 eV (44%), so both miss our marks. It was noticed afterwards that one measured descent probably counts from a trap at the step's brink. Counted so, r²SCAN+rVV10's median error falls to 0.10 eV (85%), which still misses. Real steps have kinks, at which descent can be easier."], "members": [{"member": "a B step (with a triangular microfacet) of Hf(0001)", "note": "Its own record lists a doubt.", "PBEsol": 0.467, "r²SCAN+rVV10": 0.478, "RPBE": 0.648}, {"member": "an A step (with a square microfacet) of Hf(0001)", "note": "Its own record lists a doubt.", "PBEsol": 0.734, "r²SCAN+rVV10": 0.824, "RPBE": 0.959}], "agreement": {"margin": 0.02, "all methods": {"on_each_member's_sign": {"agree": 2, "disagree": 0}, "on_each_pair's_order": {"agree": 1, "disagree": 0}}, "r²SCAN+rVV10 against PBEsol": {"on_each_member's_sign": {"agree": 2, "disagree": 0}, "on_each_pair's_order": {"agree": 1, "disagree": 0}, "mean_difference": 0.0505, "mean_absolute_difference_as_percent_of_the_mean_size": 8.4, "mean_absolute_difference_in_changes_between_members_as_percent_of_their_mean_size": 29.6}, "RPBE against PBEsol": {"on_each_member's_sign": {"agree": 2, "disagree": 0}, "on_each_pair's_order": {"agree": 1, "disagree": 0}, "mean_difference": 0.203, "mean_absolute_difference_as_percent_of_the_mean_size": 33.8, "mean_absolute_difference_in_changes_between_members_as_percent_of_their_mean_size": 16.5}}}, {"quantity": "energy at the step's foot, from the terrace, in eV", "methods_and_checks": ["Plane-wave PAW in the DFT code. Sites and paths were searched on a learned potential that was corrected to each member's first method, and were converged in every semilocal one, while any hybrid's values are single points. The steps lie only four to six rows apart, and wider terraces weren't tried. That, the slab's thinness and its k-mesh can each move a small value by a large part of itself. It is negative where the step's foot binds the adatom more strongly than the terrace does. It wasn't checked against measurements."], "members": [{"member": "a B step (with a triangular microfacet) of Hf(0001)", "note": "Its own record lists a doubt.", "PBEsol": -0.305, "r²SCAN+rVV10": -0.356, "RPBE": -0.129}, {"member": "an A step (with a square microfacet) of Hf(0001)", "note": "Its own record lists a doubt.", "PBEsol": -0.413, "r²SCAN+rVV10": -0.479, "RPBE": -0.226}], "agreement": {"margin": 0.02, "all methods": {"on_each_member's_sign": {"agree": 2, "disagree": 0}, "on_each_pair's_order": {"agree": 1, "disagree": 0}}, "r²SCAN+rVV10 against PBEsol": {"on_each_member's_sign": {"agree": 2, "disagree": 0}, "on_each_pair's_order": {"agree": 1, "disagree": 0}, "mean_difference": -0.0585, "mean_absolute_difference_as_percent_of_the_mean_size": 16.3, "mean_absolute_difference_in_changes_between_members_as_percent_of_their_mean_size": 13.9}, "RPBE against PBEsol": {"on_each_member's_sign": {"agree": 2, "disagree": 0}, "on_each_pair's_order": {"agree": 1, "disagree": 0}, "mean_difference": 0.181, "mean_absolute_difference_as_percent_of_the_mean_size": 50.6, "mean_absolute_difference_in_changes_between_members_as_percent_of_their_mean_size": 10.2}}}, {"quantity": "adsorption energy at the step's foot, in eV", "methods_and_checks": ["Plane-wave PAW in the DFT code. Sites and paths were searched on a learned potential that was corrected to each member's first method, and were converged in every semilocal one, while any hybrid's values are single points. The steps lie only four to six rows apart, and wider terraces weren't tried. That, the slab's thinness and its k-mesh can each move a small value by a large part of itself. An adsorption energy is from the clean slab and the free atom, and is negative where the atom binds. Against 26 measured adsorption energies of metal atoms, nearly all on metals, r²SCAN+rVV10's median error is 26% (0.53 eV; always guessing the measured median gives 15%), and it binds too strongly in 21. That misses our mark of 10%."], "members": [{"member": "a B step (with a triangular microfacet) of Hf(0001)", "note": "Its own record lists a doubt.", "PBEsol": -5.1, "r²SCAN+rVV10": -5.245, "RPBE": -4.046}, {"member": "an A step (with a square microfacet) of Hf(0001)", "note": "Its own record lists a doubt.", "PBEsol": -5.248, "r²SCAN+rVV10": -5.4, "RPBE": -4.172}], "agreement": {"margin": 0.02, "all methods": {"on_each_member's_sign": {"agree": 2, "disagree": 0}, "on_each_pair's_order": {"agree": 1, "disagree": 0}}, "r²SCAN+rVV10 against PBEsol": {"on_each_member's_sign": {"agree": 2, "disagree": 0}, "on_each_pair's_order": {"agree": 1, "disagree": 0}, "mean_difference": -0.149, "mean_absolute_difference_as_percent_of_the_mean_size": 2.9, "mean_absolute_difference_in_changes_between_members_as_percent_of_their_mean_size": 4.7}, "RPBE against PBEsol": {"on_each_member's_sign": {"agree": 2, "disagree": 0}, "on_each_pair's_order": {"agree": 1, "disagree": 0}, "mean_difference": 1.06, "mean_absolute_difference_as_percent_of_the_mean_size": 20.6, "mean_absolute_difference_in_changes_between_members_as_percent_of_their_mean_size": 14.9}}}]}